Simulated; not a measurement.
{"material": "amorphous Si₃N₄", "defect": "interstitial F", "method": "These results are calculated by density functional theory, in the hybrid HSE06 unless a key names another functional. The film is modelled by 6 periodic cells, with no surface, which were chosen from 32 for a low energy, a wide gap and few dangling bonds. First learned NEP potentials quenched them from the melt at about 20 K/ps and a chosen density, with springs against gas molecules, and the learned PET-MAD-S 1.6 annealed those. r²SCAN then aged each by keeping whichever of over 100 local disturbances lowered it, and r²SCAN+rVV10 relaxed it to zero stress. Plain r²SCAN then relaxed its atoms once more. Each site is a random hollow of a cell. The film only relaxes about the defect, and isn't melted or annealed with it, so an impurity that was there during growth may be bonded otherwise. The search can move the defect by a bond or more, and to another place at each charge. Our plane-wave PAW DFT code relaxed each charge at fixed volume and spin, first in r²SCAN (500 eV) from distorted starts and from the neighbouring charges' structures, and then in HSE06 (450 eV) from the best of those, at Γ. Spin–orbit coupling and zero-point motion are left out. Charged cells have Kumagai and Oba's correction, and vertical levels that of Gake et al., both in our own code, with the film's dielectric constants from perturbation theory in r²SCAN, at Γ in one to three of its cells.", "known_error": "In our tests, mostly on vacancies, H and main-group guests in oxides and nitrides, a site's thermodynamic level in HSE06 moved by 0.05 eV in VASP at the same structures (root mean square), by 0.2 in a cell four times as large, and by 0.2 with 60% more starts, which moved a mean of six sites by 0.1. Most hardly moved, and a few by 1 eV or more. Those starts moved HSE06's vertical levels by 0.4 eV, and formation energies in both HSE06 and r²SCAN by 0.2, apart from two sites in Si₃N₄. Where we compared them, HSE06's gaps of such cells lay from about 1.5 eV under measured ones (SiO₂ and AlN) to about 1 over (Nb₂O₅), so whether a level near an edge is in a real film's gap isn't settled.", "check_against_measurements": "We found no measured level of an identified defect in an amorphous nitride. In HSE06, eleven vertical levels in amorphous oxides were 0.9 eV from measured absorption, photoemission and detrapping energies (root mean square), which misses our bar of 0.6, though an absorption also has the attraction that these leave out. The error in a change was 1.2 eV, against 2.1 for predicting none. HSE06's thermodynamic levels in two silicate glasses failed against redox potentials in melts: under 80% of pairs were in order, and changes were worse than predicting none. A melt compensates each charge and these cells don't, and the errors follow the defect's charge, by about 1 eV for each unit.", "definitions": "A level is the Fermi level at which two relaxed charges are equal in energy, whatever barrier lies between them. A vertical level keeps the atoms of its first charge, and has no attraction between electron and hole. Each method's edges are its own highest filled and lowest empty levels of the same cell with nothing added. They can be tail states, and they and the film's own traps can lie on the miscoordinated atoms that a fast quench leaves. U is the level at which a charge gains an electron less that at which it loses one. It is given only at sites where every carrier is on or beside the defect, so its mean needn't be the difference of the mean levels. A carrier counts as spread if under about half of it lies in a sphere of 15 atoms' volume. So small a cell can't hold a shallow, hydrogen-like state. A state with no unpaired electron is spin-restricted. Each method has its own state of each charge, which is the lowest that it found, except that one with a spread carrier has to be 0.7 eV lower to count, and one with a carrier trapped elsewhere 0.5 eV. Charges that weren't tried can be lower, as the film itself can trap further carriers. A bond is any contact within 0.45 Å of the covalent radii's sum that no third atom bridges at over 80°. Formation energies have the Fermi level at the method's own valence edge, and exchange atoms with F₂ molecules. They leave out what the glass itself gained, where undoing the defect shows a gain. An atom's spin or share is that in its Voronoi cell.", "charges_tried": ["0", "−1"], "site": "1 of 6", "place_angstrom": [1.72, 4.19, 0.89], "the_host_cells_atoms_by_number_of_bonds_in_r2scan": {"N": {"2": 2, "3": 59, "4": 3}, "Si": {"4": 47, "5": 1}}, "structure_before_relaxing_made_from_the_r2scan_host": {"lattice_angstrom": [[10.575, -0.064, 0.261], [-0.064, 10.598, 0.263], [0.263, 0.264, 11.013]], "positions_angstrom": {"N1": [5.86, 10.84, 11.1], "N2": [1.04, 10.21, 10.11], "N3": [1.37, 6.85, 0.72], "N4": [6.43, 2.37, 1.78], "N5": [6.8, 9.66, 8.43], "N6": [8.39, 6.2, 10.45], "N7": [9.11, 1.7, 3.11], "N8": [3.41, 5.21, 10.64], "N9": [2.42, 2.71, 6.55], "N10": [6.67, 8.37, 11.04], "N11": [2.14, 8.82, 8.37], "N12": [4.31, 4.57, 7.54], "N13": [10.57, 7.93, 3.21], "N14": [2.46, 6.14, 8.75], "N15": [5.8, 4.85, 0.33], "N16": [7.61, 4.13, 3.67], "N17": [10.26, 10.36, 1.89], "N18": [6.0, 1.8, 7.98], "N19": [4.03, 0.7, 6.29], "N20": [7.78, 2.88, 6.27], "N21": [1.61, 2.52, 3.01], "N22": [7.38, 2.46, 10.07], "N23": [0.66, 5.0, 5.82], "N24": [8.38, 9.47, 3.97], "N25": [6.26, 0.21, 5.34], "N26": [8.85, 6.24, 7.53], "N27": [10.48, 2.3, 5.57], "N28": [8.78, 1.52, 8.12], "N29": [8.35, 6.68, 4.36], "N30": [3.2, 0.76, 8.81], "N31": [2.04, 1.33, 0.42], "N32": [7.31, 10.53, 1.84], "N33": [10.16, 8.44, 5.83], "N34": [1.06, 0.19, 6.83], "N35": [1.49, 5.61, 3.24], "N36": [4.04, 6.52, 1.69], "N37": [0.43, 5.0, 10.42], "N38": [5.37, 7.15, 4.33], "N39": [10.44, 2.09, 10.45], "N40": [3.53, 3.65, 1.97], "N41": [6.86, 6.54, 2.11], "N42": [10.54, 3.8, 8.13], "N43": [7.3, 8.27, 6.18], "N44": [0.49, 6.99, 7.58], "N45": [6.46, 5.39, 5.93], "N46": [9.54, 5.72, 2.01], "N47": [3.12, 4.54, 4.73], "N48": [3.68, 8.89, 10.78], "N49": [2.29, 3.32, 9.22], "N50": [8.63, 10.54, 10.34], "N51": [7.07, 4.43, 8.45], "N52": [9.64, 9.11, 8.41], "N53": [4.94, 8.86, 2.1], "N54": [4.69, 2.59, 10.42], "N55": [8.99, 0.14, 5.95], "N56": [4.15, 0.78, 2.23], "N57": [5.3, 2.98, 5.49], "N58": [2.66, 7.0, 5.89], "N59": [3.76, 9.32, 4.57], "N60": [6.28, 6.78, 8.38], "N61": [2.3, 9.06, 2.24], "N62": [4.75, 8.52, 6.75], "N63": [8.3, 3.71, 0.99], "N64": [0.56, 10.64, 4.13], "Si65": [5.8, 1.62, 9.67], "Si66": [0.72, 9.53, 2.73], "Si67": [7.63, 9.87, 5.49], "Si68": [2.42, 4.09, 3.21], "Si69": [3.72, 9.75, 2.94], "Si70": [4.95, 8.96, 0.35], "Si71": [2.12, 7.3, 7.59], "Si72": [2.7, 9.78, 9.67], "Si73": [0.77, 0.85, 11.01], "Si74": [4.17, 4.9, 0.93], "Si75": [7.39, 2.81, 8.03], "Si76": [10.58, 10.13, 5.98], "Si77": [6.89, 6.89, 5.23], "Si78": [8.92, 1.62, 9.87], "Si79": [9.34, 8.07, 4.35], "Si80": [0.84, 3.38, 6.35], "Si81": [9.26, 5.02, 0.46], "Si82": [5.87, 5.29, 7.54], "Si83": [10.4, 5.42, 7.49], "Si84": [5.35, 7.23, 2.63], "Si85": [7.79, 5.95, 8.82], "Si86": [7.97, 2.89, 2.5], "Si87": [0.63, 3.56, 9.45], "Si88": [6.81, 3.87, 5.22], "Si89": [6.26, 8.34, 7.6], "Si90": [1.91, 5.74, 4.95], "Si91": [9.7, 7.76, 7.34], "Si92": [5.56, 1.5, 6.33], "Si93": [8.32, 10.19, 8.65], "Si94": [6.71, 3.36, 0.37], "Si95": [8.81, 0.06, 2.5], "Si96": [3.34, 4.7, 8.97], "Si97": [7.46, 9.94, 11.36], "Si98": [8.1, 5.7, 3.0], "Si99": [3.16, 2.06, 9.98], "Si100": [0.45, 6.52, 2.19], "Si101": [6.74, 6.39, 0.4], "Si102": [1.89, 6.0, 10.43], "Si103": [9.05, 1.78, 6.37], "Si104": [2.88, 2.01, 1.82], "Si105": [3.81, 3.69, 6.05], "Si106": [0.2, 1.76, 3.68], "Si107": [4.66, 10.0, 5.84], "Si108": [2.61, 1.06, 7.12], "Si109": [0.65, 9.73, 8.48], "Si110": [2.79, 7.73, 1.17], "Si111": [4.08, 7.78, 5.33], "Si112": [5.81, 0.81, 1.54], "F113": [1.72, 4.19, 0.89]}}, "gap_in_hse06_ev": 4.44, "gap_in_r2scan_ev": 3.48, "levels": [{"charges": "0/−1", "above_valence_edge_in_hse06_ev": 0.96, "below_conduction_edge_in_hse06_ev": 3.48, "above_valence_edge_in_r2scan_ev": 0.43, "notes_on_hse06": ["Here a carrier lies mainly on the film's atoms beyond the defect's first neighbours at charge 0, in a trap that the film has anyway or that the defect made."]}], "states_in_hse06": [{"charge": "0", "unpaired_electrons": 1, "carriers": "some trapped elsewhere in the film", "lowest_of_the_charges_tried_at_fermi_levels": "below 0.96 eV", "formation_energy_in_hse06_ev": -1.23, "formation_energy_in_r2scan_ev": -1.57, "bonds_of_the_added_F": "Si at 1.74 Å", "atoms_with_most_spin": [{"atom": "N14", "spin": 0.56, "from_the_added_atom_angstrom": 3.6, "bonds": "Si at 1.74, Si at 1.75, Si at 1.95 Å"}, {"atom": "N8", "spin": 0.31, "from_the_added_atom_angstrom": 2.5, "bonds": "Si at 1.70, Si at 1.73, Si at 1.77 Å"}], "other_minima": [{"uncorrected_energy_over_this_in_hse06_ev": 0.11, "unpaired_electrons": 1}], "unpaired_electrons_tried_in_either_method": [1], "starts": {"HSE06": 2, "r²SCAN": 14}, "largest_force_ev_per_angstrom": 0.033, "relaxed_positions_of_atoms_that_moved_over_0.15_angstrom": {"N14": [2.42, 6.14, 8.9], "N37": [0.23, 5.08, 10.15], "Si102": [1.78, 5.75, 10.7], "F113": [1.3, 4.41, 1.04]}}, {"charge": "−1", "unpaired_electrons": 0, "lowest_of_the_charges_tried_at_fermi_levels": "above 0.96 eV", "formation_energy_in_hse06_ev": -0.27, "formation_energy_in_r2scan_ev": -1.14, "correction_included_in_hse06_ev": 0.16, "bonds_of_the_added_F": "Si at 1.77 Å", "unpaired_electrons_tried_in_either_method": [0], "starts": {"HSE06": 1, "r²SCAN": 9}, "largest_force_ev_per_angstrom": 0.019, "relaxed_positions_of_atoms_that_moved_over_0.15_angstrom": {"N21": [1.69, 2.41, 3.12], "N35": [1.5, 5.78, 3.32], "Si68": [2.22, 4.15, 3.01], "F113": [1.15, 4.24, 1.6]}}]}